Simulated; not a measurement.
{"fragment": "Al(CH3)3Cl", "formula": "AlC3H9Cl", "face": "RuAl(100)", "about": "Part of a network of reactions for the thermal atomic layer deposition of RuAl on itself. The slab was cut from the crystal at rev-vdW-DF2's lattice (a = 2.993 Å), and is 8.8 Å thick, with its lowest 57% of atoms held and Al outermost. In rev-vdW-DF2 it had the lowest surface energy of 8 endings of 5 low-index faces that aren't polar, each in its smallest cell, at chemical potentials midway between those of the film's equilibria with its two neighbouring solids. In rev-vdW-DF2's tests of this slab with Cl, CO and an adatom, a finer k-mesh than the energies' moved an energy of adsorption by up to 0.02 eV (0.9%), a wider cell (where the site was the same) by 0.02 eV (0.9%), and more held layers by 0.02 eV (1.2%), where the percentages are of those energies' mean size.", "method": "Plane-wave PAW DFT. rev-vdW-DF2 made the structures and vibrations, from starts that learned potentials proposed, and r²SCAN+rVV10, optB88-vdW and RPBE are single points on those structures. optB88-vdW is close kin to rev-vdW-DF2, so their agreement shows little, and RPBE has no dispersion, so it binds large fragments too weakly. A star marks what is adsorbed. Each fragment is alone in its cell on a clean face, where a film that grows is crowded and rough. Energies are electronic, with no zero-point energy unless they say so. The slab is Al48Ru36, with its lowest 48 atoms held, in a cell of 1.07 nm² by 27.5 Å, with a dipole correction. Its k-mesh is 2×2 shifted for structures and 3×3 for energies, which are extrapolated from a Gaussian smearing of 0.2 eV. Each energy had a search for lower electronic states. rev-vdW-DF2's also tested for a magnet, and the other methods have spin only where it found one. Free molecules and solids were relaxed in rev-vdW-DF2 too, in cells and meshes of their own, and each method has one cutoff for them and the slab. Atoms count as bonded within 1.22 times the sum of their covalent radii plus 0.1 Å, and hollows of different stacking aren't told apart. Wavenumbers are with the slab held still, so by the reduced mass the stretch of a bond to one of its atoms is too low, by up to about half where that atom is much the lighter.", "search": "The learned potential PET-MAD relaxed 112 starts, which were made by docking it at random sites. It then tried 96 changes to the lowest. Another learned potential relaxed 144 more starts. DFT relaxed 2 of the proposed structures.", "known_errors": ["Against 9 binding energies of H, O and small molecules on Ru, Rh and Ir, derived from measurements, the mean absolute error was 0.33 eV (29% of the mean size) in rev-vdW-DF2, 0.49 (43%) in r²SCAN+rVV10, 0.33 (29%) in optB88-vdW and 0.29 (25%) in RPBE. In rev-vdW-DF2, all of them were too strong. RPBE's error is mostly that of NH₃ and two alkanes, which it binds too weakly or not at all. In rev-vdW-DF2, 7 differences between them of over 0.2 eV (0.61 on average) were 25% off, and 100% had the right sign. So rev-vdW-DF2 missed our pass mark (0.2 eV and 25%, with differences under 50% off and 85% right in sign). Trends between faces are barely tested. No measured case had a halogen, a precursor or a large ligand, or was on Mo or a compound.", "In all 26 whole reactions that were checked against tabulated enthalpies (of metal halides, carbonyls and RuO₄), all four methods put the way from the gaseous precursor to the film too far uphill, by a mean 1.6 to 1.9 eV a molecule (47% to 57% of the mean size). Their spread doesn't show this error, and how it's shared among the steps is unknown.", "A random 75 early fragments were searched again, about three times as hard and from another seed. In rev-vdW-DF2 that found a state over 0.1 eV lower (3% of a mean formation energy) in 6 of them, by at most 0.8 eV. The larger ones among them had had about 50 to 65 starts on PET-MAD, where later ones have 112."], "first_starts_that_became_something_else_on_PET-MAD": {"Al(CH3)3* + Cl*": 1, "Al(CH3)2Cl* + CH3*": 1}, "in_rev-vdW-DF2": {"bonded": "Al to 4 Al and 1 Ru; C to 1 Al (×3); Cl to 1 Al", "bonds_to_the_slab_Å": {"Al1–Al(s)": [2.59, 2.72, 2.73, 2.92], "Al1–Ru(s)": [2.67], "C2–Al(s)": [2.49], "C6–Al(s)": [2.17], "C10–Al(s)": [2.52], "Cl14–Al(s)": [2.28]}, "own_bonds_Å": {"Al1–C2": 2.06, "Al1–C6": 2.26, "Al1–C10": 2.06, "Al1–Cl14": 2.8}, "bader_charge_e": -1.14, "bader_charges_e": {"Al1": 2.14, "C2": -0.8, "C6": -0.81, "C10": -0.79, "Cl14": -0.86}, "work_function_eV": {"clean": 3.36, "with_it": 3.65}, "d_band_centre_of_the_bonded_atoms_when_clean_eV": -1.24, "largest_move_of_a_slab_atom_Å": 0.32, "poses_and_their_eV_above_it_on_the_structures_mesh": [["Al to 4 Al and 1 Ru; C to 1 Al (×3); Cl to 1 Al", 0.0], ["Cl to 1 Al", 0.47]]}, "run_times": ["a search for a fragment's poses with the learned potential PET-MAD (98 atoms): 898 s on 16 vCPUs (AMD EPYC).", "relaxations with a learned potential, and not DFT (98 atoms): 23 s on one shared H100.", "rev-vdW-DF2 relaxation of a slab, 3 runs (84 to 98 atoms): 28 to 137 s each on 16 vCPUs (AMD EPYC).", "rev-vdW-DF2 single point on a slab, with a search for lower electronic states, 3 runs (84 to 98 atoms): 16 to 294 s each on 16 vCPUs (AMD EPYC).", "r²SCAN+rVV10 single point on a slab, with a search for lower electronic states, 2 runs (84 to 98 atoms): 105 to 177 s each on 16 vCPUs (AMD EPYC).", "optB88-vdW single point on a slab, with a search for lower electronic states, 2 runs (84 to 98 atoms): 30 to 55 s each on 16 vCPUs (AMD EPYC).", "RPBE single point on a slab, with a search for lower electronic states, 2 runs (84 to 98 atoms): 25 to 61 s each on 16 vCPUs (AMD EPYC).", "rev-vdW-DF2 force constants of an adsorbate by finite differences in the DFT code, 3 runs (98 atoms): 444 to 573 s each on 16 vCPUs (AMD EPYC)."]}